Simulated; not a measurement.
{"film": "amorphous In–Ga–Zn oxide (In:Ga:Zn = 1:1:2)", "defect": "an oxygen vacancy", "method": "Plane-wave PAW DFT in VASP 6.6.1, with the potentials In_d, Ga_d_GW, Zn, O and H, at 450 eV, in a periodic amorphous cell of about 72 metal atoms, made self-consistent at the one k-point (¼, ¼, ¼). Each run begins with a rough one in PBEsol, which in a charged cell gives a BRMIX warning, as it starts from neutral atoms. Every run is a single point at a structure that r²SCAN relaxed in our DFT code, in a cell that a learned potential had quenched. A defect's structure is a minimum from a search about one site. It needn't be the lowest there, nor its charge the stable one. The cell has one defect for about 100 O, and a uniform background cancels any charge. Its O are matched to the perfect film's by the least movement, which also names any vacant site, and a distance from the defect is from the nearest of that site and its H. r²SCAN and LAK are meta-GGAs, and HSE06 is a screened hybrid. A shift is a core electron's binding energy, as XPS sees it, less its element's mean in the perfect cell. An initial-state shift has no hole, and is that of the depth of r²SCAN's 1s level, for the metals too. A shift with the hole comes from the cost in total energy of taking an electron from one atom's O 1s, In 3d, Ga 2p or Zn 2p shell and out of the cell, while the valence electrons relax, without spin, and the atoms and the other core electrons are held. That cost less the 1s level's depth is set against its mean over eight O, or two atoms of that metal, drawn at random from the perfect cell, and the difference is added to the initial-state shift. A defect's cell is aligned with the perfect one on the levels of the half of the atoms that lie furthest from the defect. The atoms described are any hydroxyl's O, the nearest metal to any H on metal and, where electrons are trapped, the nearby metal or pair of metals whose spheres gain most s electrons in r²SCAN. Beside an H, those must also match the metals that hold the electrons in our DFT code. If that leaves no O or no metal, the most changed one is added, which is that within 4 Å whose 1s level the defect moves most, up or down. In, Ga and Zn count as bonded to O within 2.65, 2.35 and 2.5 Å, and to H within 2.45, 2.2 and 2.25, and H to O within 1.3.", "film's_making": "The film is modelled by 8 cubic, periodic and stoichiometric cells of 162 atoms, with no surface and no hydrogen of their own. A learned potential cooled each from a melt, at 30 K/ps from 1,900 to 700 K, at no pressure. Most compositions were cooled more slowly, but those like this one then tend to crystallise. r²SCAN relaxed the cells to zero pressure, though a cube keeps a shear stress of about 1 GPa, and aged them: it put a vacancy (neutral, and +2) or a proton at each O, or a hydride beside each metal atom, relaxed, undid that and relaxed again, and kept any form that was over 0.04 eV lower with no O–O or metal–metal bond. A wider search can still find lower ones. A sputtered or ALD film isn't made so, and its structure may differ.", "known_errors": "An initial-state shift can have the wrong sign beside a defect: in our first 450 or so defects, r²SCAN's hole added 0.4 to 1.0 eV at a hydroxyl, and took 0.3 to 1.0 eV from a metal with trapped electrons, 0.2 ± 0.1 from a hydride's metal and 0.1 ± 0.2 from an O beside a vacancy. Beside a charged defect that was alone, with no free carriers, the shifts would be roughly 0.2 eV higher for each positive charge and lower for each negative one, which can be 100% of them, and that isn't added. The few drawn atoms leave the zero of the shifts with a hole unsure by about 0.04 eV, or 8% of a shift of 0.5 eV. In five defects' cells, a cutoff of 600 eV or four k-points moved r²SCAN's shifts by at most 0.01 eV, or 2% of their mean size. Between gases, such shifts were within about 5% of those of PySCF with all electrons, though each metal had only two or three gases. No larger cell was tried, and no second code has repeated a film.", "lab_check": "Against hydroxyls' measured O 1s shifts in eight crystalline hydroxides and oxyhydroxides, r²SCAN's were 14% (0.16 eV) off on average, mostly too small, which passes our bar of 25%. LAK's and HSE06's were 12% off. In amorphous InGaZnO₄, ZnGa₂O₄ and ZnAl₂O₄, seven separations of O 1s from a metal's line, less the same in that metal's own oxide, were 92% (0.23 eV) off in r²SCAN, which misses that bar, though the sources themselves scatter by 0.1 to 0.3 eV. The shifts of metal–metal bonds in GaSe and InSe had the right sign and were 33% too small, but are too few for a test. No shift at a vacancy or a hydride was checked.", "series": "XPS shifts: oxygen vacancies in amorphous In–Ga–Zn oxide (In:Ga:Zn = 1:1:2)", "cell": {"name": "cell 7, site 125", "atoms_with_no_defect": "In18 Ga18 Zn36 O90", "side_Å": 12.91, "film's_density_g/cm³": 5.67}, "charge": "0", "metals_about_the_vacant_site_in_the_perfect_film": "InZn2", "atoms_within_4_Å_of_the_defect_or_described_below,_by_their_numbers_in_this_cell,_xyz_in_Å": "the vacant site: 0.00 0.00 0.00; O 120: -1.17 0.98 -0.81; Zn 39: 1.79 0.27 0.67; Zn 50: -0.22 -1.78 -0.80; O 159: 1.30 -1.64 0.43; O 97: 1.39 2.02 -0.15; Ga 29: -0.15 2.49 -1.09; In 2: -2.36 1.08 0.88; O 157: -2.01 -1.94 -0.11; O 90: 1.65 0.85 2.54; O 133: -0.99 2.37 1.83; O 74: -0.47 -1.30 -2.87; Zn 68: -2.76 0.65 -2.11; Ga 18: 0.12 1.76 3.14; O 112: -3.05 -0.19 2.33; O 99: 3.83 -0.53 0.39; Zn 53: -1.69 -1.04 3.36; O 96: -1.16 -2.79 2.50", "atoms": [{"line": "O 1s of atom 74", "is": "the most changed O within 4 Å", "neighbours_(and_how_many_O_each_metal_has)": "Ga at 1.83 Å (4 O), Ga at 1.85 Å (4 O), Zn at 2.14 Å (4 O)", "from_the_defect_Å": 3.19, "in_the_perfect_film": "Ga at 1.79 Å (4 O), Ga at 1.80 Å (4 O)", "moved_from_there_Å": 0.36, "initial-state_shift_in_r²SCAN_eV": 0.2, "of_which_the_change_from_the_perfect_film_eV": 0.64, "shift_with_the_hole_eV": {"r²SCAN": 0.35, "LAK": 0.39, "HSE06": 0.37}}, {"line": "Ga 2p of atom 29", "is": "a metal with a share of the trapped electrons", "neighbours": "O at 1.85 and 1.86 Å; nearest metal In at 2.76 Å", "from_the_defect_Å": 2.73, "in_the_perfect_film": "O at 1.79, 1.80, 1.89 and 1.92 Å; nearest metal In at 3.01 Å", "moved_from_there_Å": 1.3, "s_electrons_gained_in_r²SCAN": 0.15, "initial-state_shift_in_r²SCAN_eV": 0.61, "of_which_the_change_from_the_perfect_film_eV": 0.61, "shift_with_the_hole_eV": {"r²SCAN": 0.13, "LAK": 0.12, "HSE06": 0.15}}], "other_atoms_within_4_Å": {"columns": "the atom (and its neighbours), its distance from the defect in Å, its initial-state shift in r²SCAN, and the change in that from the perfect film, in eV", "rows": ["O 120 (InGaZn, was InGaZn2) 1.73 0.02 0.50", "Zn 39 (4 O) 1.93 0.58 0.36", "Zn 50 (4 O) 1.97 0.25 0.18", "O 159 (InZn2, was In2Zn2) 2.14 0.43 0.61", "O 97 (GaZn2, was InGaZn) 2.45 0.18 0.09", "In 2 (5 O) 2.74 0.12 0.02", "O 157 (GaZn2, was InGaZn2) 2.80 -0.09 -0.33", "O 90 (Ga2Zn) 3.15 0.25 -0.17", "O 133 (In2Ga, was InGa2) 3.15 -0.07 -0.52", "Zn 68 (4 O) 3.54 -0.18 -0.47", "Ga 18 (4 O) 3.61 -0.20 -0.19", "O 112 (InZn2) 3.84 -0.07 0.17", "O 99 (In2GaZn) 3.89 1.04 0.15", "Zn 53 (4 O) 3.91 0.23 0.00", "O 96 (InGaZn2) 3.92 0.36 0.12"]}, "initial-state_shifts_in_r²SCAN_of_the_cell's_89_O": {"mean_change_from_the_perfect_film_of_the_10_within_4_Å_eV": 0.13, "greatest_eV": {"here": 1.04, "at_the_same_sites_in_the_perfect_film": 0.88}, "number_over_+0.8_eV": {"here": 3, "at_the_same_sites_in_the_perfect_film": 2}}, "mean_seconds_for_one_hole_on_16_vCPUs,_with_the_last_two_starting_from_r²SCAN's_orbitals": {"the start in PBEsol": 234, "r²SCAN": 414, "LAK": 468, "HSE06": 2499}, "run_times": ["r²SCAN ground state, with core levels and field gradients, in VASP, 2 runs (161 to 162 atoms): 710 to 900 s each on 16 vCPUs (AMD EPYC).", "single points with a core hole in r²SCAN, then LAK, then HSE06, in VASP, 2 runs (161 atoms): 3,366 to 3,870 s each on 16 vCPUs (AMD EPYC).", "LAK ground state, with core levels and field gradients, in VASP (161 atoms): 936 s on 16 vCPUs (Intel Xeon).", "HSE06 ground state, with core levels and field gradients, in VASP (161 atoms): 3,076 s on 16 vCPUs (AMD EPYC)."]}